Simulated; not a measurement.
{"formula": "Sr2Rh", "space_group": "Fm-3m", "property": "surface energy and work function", "of": {"face": "(1 1 1)", "termination": "Sr, with Rh at 1.05 Å beneath it as cut"}, "method": {"name": "r²SCAN on a slab", "program": "dft", "known_error": "In our r²SCAN tests, work functions were 0.2 eV too low on average and up to 0.7 (37 faces of 16 crystals), and five elements' mean surface energies within 21% of measurement; compounds' are untested."}, "notes": ["The surface stress is rough: in our test on one face of a metal, it went from 0.8 to 1.9 N/m with the mesh and the thickness.", "The cut breaks 13.0 Sr–Sr (3.64 Å) and 8.7 Sr–Rh (3.16 Å) bonds per nm², for the two new faces together.", "The slab is bare and stoichiometric. A learned potential (PET-OMat) chose its cut and starting positions, from which r²SCAN relaxed it. A reconstruction may have been missed, and no other thickness was tried.", "The remaining notes are on the crystal's structure and ground state.", "A real form can lie above another if it is made at high pressure or temperature. DFT can also misrank two forms, as r²SCAN puts rutile above anatase, and hcp Co above bcc."], "values": {"surface_energy_J_per_m2": 0.48, "work_function_eV": 2.39, "tensile_surface_stress_averaged_over_directions_N_per_m": 1.8, "outer_atoms_move_out_from_slab_middle_A": {"Sr": 0.15}}, "structure": {"cell": {"a": 7.287}, "sites": [["Sr", "8c", 0.25, 0.25, 0.25], ["Rh", "4a", 0, 0, 0]], "relaxed_in": "r²SCAN", "starting_structure": "a calculated one from the Materials Project", "slab": {"atoms": 12, "thickness_A": 16.8, "surface_cell": {"a": 5.15, "b": 5.15, "gamma": 120.0}}}, "ground_state": {"method": "r²SCAN", "program": "dft", "energy_above_hull_meV_per_atom": 94, "magnetic_order": "none"}, "notes_on_the_results": {"notes": ["The remaining notes are on the crystal's structure and ground state.", "Another structure of this formula, one from Alexandria in space group Pnma, lies 29 meV per atom below the crystal."]}, "run_times": {"this_property": ["The learned potential PET-OMat, first guess at the structure, which DFT may not use (3 atoms): 8 s on 4 vCPUs (AMD EPYC).", "The learned potential PET-OMat, screening and relaxations of candidate slabs, 3 runs (at most 112 atoms): from 35 s (1 face) to 4.8 min (8 faces) on 16 vCPUs, summing to 6.1 min.", "r²SCAN relaxation in a fixed cell (12 atoms, 49 k-points, cell with vacuum, 4 steps): 15 s on 4 vCPUs (Intel Xeon 6975P-C).", "r²SCAN relaxation in a fixed cell, 4 runs (cell with vacuum): from 23 s (24 atoms, 25 k-points, 4 steps) to 58 s (36 atoms, 21 k-points, 5 steps) on 16 vCPUs (Intel Xeon), summing to 2.1 min.", "r²SCAN single point, 6 runs: from 21 s (3 atoms, 1,936 k-points) to 4.4 min (6 atoms, 1,144 k-points) on 4 vCPUs (Intel Xeon), summing to 8.0 min.", "r²SCAN single point, 4 runs (cell with vacuum): from 17 s (12 atoms, 121 k-points) to 74 s (36 atoms, 44 k-points) on 16 vCPUs (Intel Xeon), summing to 2.3 min.", "Together these used 3.4 vCPU-hours.", "These runs were for 5 cuts of its faces together."]}}